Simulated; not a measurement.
{"series": "The ions of ZrCl2(OMe)ₙ, in the gas", "what_changes": "the number of OMe ligands, n", "about": "These values are gathered from the members' own records, and the series may have further members that aren't given here. A pair of members is compared in the methods that have both. The methods disagree on it if two put it in opposite orders, each by more than any stated margin, and it's otherwise too close to tell if one is within that margin. Signs are counted likewise. A percentage is null where the mean size is within the margin. Agreement between methods doesn't show that they're right.", "quantities": [{"quantity": "the vertical ionisation energy, in eV", "methods_and_checks": ["Single points in PySCF, in a triple-zeta basis with diffuse functions (quadruple zeta for CCSD(T)), on ωB97X-D3(BJ) structures, with a shared spin–orbit shift and, unless the value is vertical, zero-point energy. A member may never have been made. The check that follows covers only the members that are marked as within it. On 24 measured vertical ionisation energies of transition metals' compounds (d⁰ and d¹⁰ halides and oxides, metallocenes and two carbonyls), ωB97M-V is off by a mean of 0.22 eV (2.3%), which passes the limit of 5% that was set beforehand, as do its trends."], "members": [{"member": "ZrCl2", "note": "It's within the check. The lowest state of ZrCl2⁺ at the neutral's structure differs from the neutral's by more than one electron's orbital, so a spectrum's first strong band may be another's.", "ωB97M-V": 7.42, "PBE0-D3(BJ)": 7.54, "r²SCAN-D4": 7.58, "B2GP-PLYP-D3(BJ)": 7.51, "CCSD(T)": 7.57}, {"member": "ZrCl2(OMe)", "ωB97M-V": 7.38, "PBE0-D3(BJ)": 7.37, "r²SCAN-D4": 7.32, "B2GP-PLYP-D3(BJ)": 7.32, "CCSD(T)": 7.37}, {"member": "ZrCl2(OMe)2", "ωB97M-V": 10.78, "PBE0-D3(BJ)": 10.23, "r²SCAN-D4": 9.83, "B2GP-PLYP-D3(BJ)": 10.72, "CCSD(T)": 10.88}], "agreement": {"margin": 0.05, "all methods": {"on_each_member's_sign": {"agree": 3, "disagree": 0}, "on_each_pair's_order": {"agree": 2, "disagree": 0, "too_close_to_tell": 1}}, "PBE0-D3(BJ) against ωB97M-V": {"on_each_member's_sign": {"agree": 3, "disagree": 0}, "on_each_pair's_order": {"agree": 2, "disagree": 0, "too_close_to_tell": 1}, "mean_difference": -0.147, "mean_absolute_difference_as_percent_of_the_mean_size": 2.7, "mean_absolute_difference_in_changes_between_members_as_percent_of_their_mean_size": 19.7}, "r²SCAN-D4 against ωB97M-V": {"on_each_member's_sign": {"agree": 3, "disagree": 0}, "on_each_pair's_order": {"agree": 2, "disagree": 0, "too_close_to_tell": 1}, "mean_difference": -0.283, "mean_absolute_difference_as_percent_of_the_mean_size": 4.6, "mean_absolute_difference_in_changes_between_members_as_percent_of_their_mean_size": 32.6}, "B2GP-PLYP-D3(BJ) against ωB97M-V": {"on_each_member's_sign": {"agree": 3, "disagree": 0}, "on_each_pair's_order": {"agree": 2, "disagree": 0, "too_close_to_tell": 1}, "mean_difference": -0.01, "mean_absolute_difference_as_percent_of_the_mean_size": 0.8, "mean_absolute_difference_in_changes_between_members_as_percent_of_their_mean_size": 4.4}, "CCSD(T) against ωB97M-V": {"on_each_member's_sign": {"agree": 3, "disagree": 0}, "on_each_pair's_order": {"agree": 2, "disagree": 0, "too_close_to_tell": 1}, "mean_difference": 0.08, "mean_absolute_difference_as_percent_of_the_mean_size": 1.0, "mean_absolute_difference_in_changes_between_members_as_percent_of_their_mean_size": 4.7}}}, {"quantity": "the adiabatic ionisation energy, in eV", "methods_and_checks": ["Single points in PySCF, in a triple-zeta basis with diffuse functions (quadruple zeta for CCSD(T)), on ωB97X-D3(BJ) structures, with a shared spin–orbit shift and, unless the value is vertical, zero-point energy. A member may never have been made. Each ion has the lowest form that any start reached. Other isomers weren't searched for, and may lie lower. The check that follows covers only the members that are marked as within it. On 23 measured adiabatic ionisation energies of transition metals' compounds (small oxides, carbonyls, Cp compounds and three monofluorides), ωB97M-V is off by a mean of 0.22 eV (2.9%), which passes the limit of 5% that was set beforehand, as do its trends."], "members": [{"member": "ZrCl2", "ωB97M-V": 7.2, "PBE0-D3(BJ)": 7.22, "r²SCAN-D4": 7.2, "B2GP-PLYP-D3(BJ)": 7.23, "CCSD(T)": 7.26}, {"member": "ZrCl2(OMe)", "ωB97M-V": 7.17, "PBE0-D3(BJ)": 7.11, "r²SCAN-D4": 7.08, "B2GP-PLYP-D3(BJ)": 7.1, "CCSD(T)": 7.16}, {"member": "ZrCl2(OMe)2", "ωB97M-V": 9.99, "PBE0-D3(BJ)": 9.81, "r²SCAN-D4": 9.68, "B2GP-PLYP-D3(BJ)": 10.08, "CCSD(T)": 10.16}], "agreement": {"margin": 0.05, "all methods": {"on_each_member's_sign": {"agree": 3, "disagree": 0}, "on_each_pair's_order": {"agree": 2, "disagree": 0, "too_close_to_tell": 1}}, "PBE0-D3(BJ) against ωB97M-V": {"on_each_member's_sign": {"agree": 3, "disagree": 0}, "on_each_pair's_order": {"agree": 2, "disagree": 0, "too_close_to_tell": 1}, "mean_difference": -0.0733, "mean_absolute_difference_as_percent_of_the_mean_size": 1.1, "mean_absolute_difference_in_changes_between_members_as_percent_of_their_mean_size": 7.1}, "r²SCAN-D4 against ωB97M-V": {"on_each_member's_sign": {"agree": 3, "disagree": 0}, "on_each_pair's_order": {"agree": 2, "disagree": 0, "too_close_to_tell": 1}, "mean_difference": -0.133, "mean_absolute_difference_as_percent_of_the_mean_size": 1.6, "mean_absolute_difference_in_changes_between_members_as_percent_of_their_mean_size": 11.0}, "B2GP-PLYP-D3(BJ) against ωB97M-V": {"on_each_member's_sign": {"agree": 3, "disagree": 0}, "on_each_pair's_order": {"agree": 2, "disagree": 0, "too_close_to_tell": 1}, "mean_difference": 0.0167, "mean_absolute_difference_as_percent_of_the_mean_size": 0.8, "mean_absolute_difference_in_changes_between_members_as_percent_of_their_mean_size": 5.7}, "CCSD(T) against ωB97M-V": {"on_each_member's_sign": {"agree": 3, "disagree": 0}, "on_each_pair's_order": {"agree": 2, "disagree": 0, "too_close_to_tell": 1}, "mean_difference": 0.0733, "mean_absolute_difference_as_percent_of_the_mean_size": 1.0, "mean_absolute_difference_in_changes_between_members_as_percent_of_their_mean_size": 6.4}}}, {"quantity": "the adiabatic electron affinity, in eV", "methods_and_checks": ["Single points in PySCF, in a triple-zeta basis with diffuse functions (quadruple zeta for CCSD(T)), on ωB97X-D3(BJ) structures, with a shared spin–orbit shift and, unless the value is vertical, zero-point energy. A member may never have been made. Each ion has the lowest form that any start reached. Other isomers weren't searched for, and may lie lower. The check that follows covers only the members that are marked as within it. On 36 measured adiabatic electron affinities of transition metals' compounds (mostly oxides and carbonyls, with only two halides), ωB97M-V is off by a mean of 0.20 eV (9.8%), which passes the limit of 12% that was set beforehand, as do its trends."], "members": [{"member": "ZrCl2", "ωB97M-V": 1.56, "PBE0-D3(BJ)": 1.27, "r²SCAN-D4": 1.33, "B2GP-PLYP-D3(BJ)": 1.47, "CCSD(T)": 1.58}, {"member": "ZrCl2(OMe)", "ωB97M-V": 0.95, "PBE0-D3(BJ)": 0.8, "r²SCAN-D4": 0.79, "B2GP-PLYP-D3(BJ)": 0.91, "CCSD(T)": 1.02}, {"member": "ZrCl2(OMe)2", "ωB97M-V": 0.48, "PBE0-D3(BJ)": 0.44, "r²SCAN-D4": 0.49, "B2GP-PLYP-D3(BJ)": 0.35, "CCSD(T)": 0.41}], "agreement": {"margin": 0.05, "all methods": {"on_each_member's_sign": {"agree": 3, "disagree": 0}, "on_each_pair's_order": {"agree": 3, "disagree": 0}}, "PBE0-D3(BJ) against ωB97M-V": {"on_each_member's_sign": {"agree": 3, "disagree": 0}, "on_each_pair's_order": {"agree": 3, "disagree": 0}, "mean_difference": -0.16, "mean_absolute_difference_as_percent_of_the_mean_size": 16.1, "mean_absolute_difference_in_changes_between_members_as_percent_of_their_mean_size": 23.1}, "r²SCAN-D4 against ωB97M-V": {"on_each_member's_sign": {"agree": 3, "disagree": 0}, "on_each_pair's_order": {"agree": 3, "disagree": 0}, "mean_difference": -0.127, "mean_absolute_difference_as_percent_of_the_mean_size": 13.4, "mean_absolute_difference_in_changes_between_members_as_percent_of_their_mean_size": 22.2}, "B2GP-PLYP-D3(BJ) against ωB97M-V": {"on_each_member's_sign": {"agree": 3, "disagree": 0}, "on_each_pair's_order": {"agree": 3, "disagree": 0}, "mean_difference": -0.0867, "mean_absolute_difference_as_percent_of_the_mean_size": 8.7, "mean_absolute_difference_in_changes_between_members_as_percent_of_their_mean_size": 8.3}, "CCSD(T) against ωB97M-V": {"on_each_member's_sign": {"agree": 3, "disagree": 0}, "on_each_pair's_order": {"agree": 3, "disagree": 0}, "mean_difference": 0.00667, "mean_absolute_difference_as_percent_of_the_mean_size": 5.4, "mean_absolute_difference_in_changes_between_members_as_percent_of_their_mean_size": 13.0}}}, {"quantity": "the peak of the total cross section for ionisation by electrons, in Å²", "methods_and_checks": ["The binary-encounter-Bethe (BEB) model, on PySCF's Hartree–Fock orbitals with its threshold moved to DFT's ionisation energy, or on G₀W₀'s levels from ωB97X-D3(BJ). Both have core potentials beyond Ne. On 1 measured peak cross section of a transition metal's compound, BEB on Hartree–Fock's levels is off by 0.30 Å² (2.0%), but that is too few to judge."], "members": [{"member": "ZrCl2", "BEB on Hartree–Fock's levels": 11.1, "BEB on G₀W₀'s levels": 12.5}, {"member": "ZrCl2(OMe)", "BEB on Hartree–Fock's levels": 14.5, "BEB on G₀W₀'s levels": 16.4}, {"member": "ZrCl2(OMe)2", "BEB on Hartree–Fock's levels": 17.9, "BEB on G₀W₀'s levels": 20.6}], "agreement": {"BEB on G₀W₀'s levels against BEB on Hartree–Fock's levels": {"on_each_member's_sign": {"agree": 3, "disagree": 0}, "on_each_pair's_order": {"agree": 3, "disagree": 0}, "mean_difference": 2.0, "mean_absolute_difference_as_percent_of_the_mean_size": 13.8, "mean_absolute_difference_in_changes_between_members_as_percent_of_their_mean_size": 19.1}}}, {"quantity": "the mean static electronic polarisability, in Å³", "methods_and_checks": ["ωB97M-V without its VV10 term, in PySCF, with all electrons in x2c-TZVPPall and diffuse functions. The polarisability is the electronic part alone, from the dipole in small static fields. The check that follows covers only the members that are marked as within it. On 16 measured polarisabilities (of hydrides, halides, three metallocenes and OsO4), ωB97M-V is off by a mean of 0.31 Å³ (3.6%), which passes the limit of 6% that was set beforehand, as do its trends."], "members": [{"member": "ZrCl2", "ωB97M-V": 13.9}, {"member": "ZrCl2(OMe)", "ωB97M-V": 13.7}, {"member": "ZrCl2(OMe)2", "ωB97M-V": 15.7}]}]}